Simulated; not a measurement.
{"formula": "Sc6ZnSn2", "space_group": "P-62m", "property": "magnetic ground state among collinear orders", "method": {"name": "r²SCAN", "program": "dft", "known_error": "On metals with no moment on V to Ni or in an f shell in our tests, it told rightly whether a magnet has a net moment or is an antiferromagnet in 4 of 7, gave moments to 7 of 18 that have no magnetic order, and made weak magnets' moments several times too large. Its competing phases and elements may have used any of our builds. Put on one zero, their energies agreed within 0.13 meV per atom in nine of ten, but about one magnetic run in fifty ended in another state."}, "notes": ["The moments are spins alone, and a site's is that within a sphere whose radius is about 0.4 of its atom's shortest bond.", "A label such as Sc1 counts that element's sites, in the structure's order.", "The values with spin–orbit coupling rest on a further run, with no atom moved and the spins started along c. All the others leave it out.", "The polarisation is averaged over about 0.1 eV.", "r²SCAN can give a metal moments that are too large, or that the real one lacks, and can choose the wrong order."], "caution": "Some of these results are doubtful; see the notes after them.", "values": {"magnetic_order": "ferromagnetic", "kind_of_order_is_decided_in_this_method": true, "net_moment_μB_per_formula_unit": 4.64, "magnetisation_T": 0.26, "site_moments_μB": {"Sc1": 0.47, "Sc2": 0.38, "Sn": -0.06}, "spin_polarisation_at_fermi_level_percent": 60, "with_spin_orbit": {"sizes_of_spin_moments_μB": {"Sc": 0.45}, "net_spin_moment_μB_per_formula_unit": 4.87}, "without_it_on_the_same_k_points": {"sizes_of_spin_moments_μB": {"Sc": 0.45}, "net_spin_moment_μB_per_formula_unit": 4.87}, "list_of_orders": [{"order": "parallel spins", "energy_meV_per_magnetic_atom": 0}, {"order": "spins opposed in none of the Sc2–Sc2 pairs at 3.96 Å and 2/3 at 5.17 Å (0.4 μB on only 2/3 of the Sc)", "energy_meV_per_magnetic_atom": 32}, {"order": "spins opposed in all of the Sc2–Sc2 pairs at 3.96 Å and none at 5.17 Å (0.3 μB on only half of the Sc)", "energy_meV_per_magnetic_atom": 65}, {"order": "spins opposed in all of the Sc2–Sc2 pairs at 3.96 Å and 2/3 at 5.17 Å (0.2 μB on only half of the Sc)", "energy_meV_per_magnetic_atom": 66}]}, "structure": {"cell": {"a": 7.748, "c": 3.976}, "sites": [["Sc", "3f", 0.4043, 0, 0], ["Sc", "3g", 0.7548, 0, 0.5], ["Zn", "1a", 0, 0, 0], ["Sn", "2d", "1/3", "2/3", 0.5]], "relaxed_in": "r²SCAN", "starting_structure": "a calculated one from the Alexandria database"}, "ground_state": {"method": "r²SCAN", "program": "dft", "energy_above_hull_meV_per_atom": 25}, "notes_on_the_results": {"notes": ["By their coarse meshes of k-points, the list's energies can be several meV off.", "This is the lowest state found from 15 collinear starts. The list's distances and energies, per Sc, are from rougher runs with fewer k-points, on the structure relaxed from parallel spins. With the two compared states relaxed and with the full k-points, the best other state lies 31 meV per Sc higher. The list leaves out further states, from +69 up."]}}